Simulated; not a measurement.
{"formula": "YScCu10", "space_group": "Pmmm", "property": "orbital make-up of the electronic states", "method": {"name": "r²SCAN, with Löwdin's projections of the states", "program": "our DFT code", "known_error": "In our tests on 61 crystals, our DFT code and VASP agreed within 0.05 eV on a centre and 1 point on a share nine times in ten, but another choice of orbitals often changes a share by 10 to 60% of itself, and typically moves a centre by 0.1 eV, or by 0.3 for an early metal's d and 0.7 for a metal's p."}, "notes": ["Our DFT code projects the states on free atoms' orbitals, made orthogonal by Löwdin's method, and our own script averages over energy, so counts and shares are approximate.", "A shell's centre is the mean energy of the middle 80% of its filled states, over all its element's atoms, and its marks are the means around their 10% and 90% points. Its count includes its share of the bonds, so a formally empty shell has one too.", "Energies are from the Fermi level, and states are counted down to −12 eV, or −17 for Y 4d and Sc 3d. A shell may have gaps between its marks, so its centre is a mean and needn't be a level. Weight in a distant band can pull a mark far out, and the centre too.", "Densities of states are of both spins, and are converged to about 5%, except beside narrow peaks and in dips. Those at the Fermi level are averaged over about 0.1 eV, so beside a steep edge they take in its tail.", "The d shells of Y and Sc are wide enough to take in part of the neighbours' states, so their weight in the filled states and at the Fermi level can be too high."], "caution": "Some of these results are doubtful; see the notes after them.", "structure": {"cell": {"a": 4.045, "b": 4.914, "c": 8.514}, "sites": [["Y", "1a", 0, 0, 0], ["Sc", "1g", 0, 0.5, 0.5], ["Cu", "1d", 0.5, 0, 0.5], ["Cu", "1f", 0.5, 0.5, 0], ["Cu", "2q", 0, 0, 0.3398], ["Cu", "2r", 0, 0.5, 0.1748], ["Cu", "4v", 0.5, 0.2516, 0.254]], "relaxed_in": "r²SCAN", "starting_structure": "a calculated one from the Alexandria database"}, "values": {"filled_shells": {"Y 4d": {"electrons_per_atom": 2.3, "centre_eV": -2.85, "lower_mark_eV": -5.7, "upper_mark_eV": -0.3}, "Sc 3d": {"electrons_per_atom": 1.8, "centre_eV": -2.35, "lower_mark_eV": -5.2, "upper_mark_eV": -0.2}, "Cu 3d": {"electrons_per_atom": 9.8, "centre_eV": -3.26, "lower_mark_eV": -4.5, "upper_mark_eV": -2.1}}, "states_at_the_fermi_level_per_eV_per_atom": 0.49, "mean_states_per_eV_per_atom_in_ranges_from_the_fermi_level": {"−1.5 to 0 eV": 0.39, "−0.3 to 0 eV": 0.47, "0 to 0.3 eV": 0.57, "0 to 1.5 eV": 0.52}, "shares_at_the_fermi_level_percent": {"Cu 3d": 23, "Sc 3d": 18, "Y 4d": 14, "the rest": 45}, "states_at_the_fermi_level_per_eV_per_atom_of_its_element": {"Y 4d": 0.82, "Sc 3d": 1.05, "Cu 3d": 0.14}}, "ground_state": {"method": "r²SCAN", "program": "our DFT code", "energy_above_hull_meV_per_atom": 16, "magnetic_order": "none"}, "notes_on_the_results": {"notes": ["Within 1.5 eV of the Fermi level the density of states, per eV and atom and averaged over about 0.1 eV, is highest (0.66) at +0.35 eV. Within 1.5 eV of the Fermi level it is lowest (0.30) at −1.00 eV.", "The rest of the states lies in shells that aren't named, such as most elements' outer s, or in no orbital, as between the atoms. At the Fermi level it is so large that the named shells are a poor description. Most metals' empty p shells aren't projected on, so their neighbours' counts and shares take in part of that weight."]}, "run_times": {"this_property": ["Our DFT code, r²SCAN single point with density of states (12 atoms, 252 k-points, 1,792-point k-mesh for the density of states): 34 s on 16 vCPUs (AMD EPYC)."]}}